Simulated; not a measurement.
{"formula": "InSbS3", "space_group": "C2/m", "property": "electric field gradients and quadrupole couplings", "method": {"name": "r²SCAN+rVV10", "program": "dft", "known_error": "In our tests on 74 crystals, 83 quadrupole couplings of various elements lay typically 10% from the measured ones, and within 25% four times in five, though small ones can be far off."}, "notes": ["The gradients are for atoms at rest. Vzz is the tensor's principal value of largest size. A coupling is the size of eQVzz/h, for the isotope's tabulated quadrupole moment Q (Stone, IAEA, INDC(NDS)-0833, 2021). A site's number counts its element's sites in the structure's order.", "Spin–orbit coupling is left out, which can move the gradients at and beside In and Sb. In our tests it moved some heavy elements' by next to nothing, and Bi's in Bi₂Se₃ by over half.", "The remaining notes are on the crystal's structure and ground state.", "The gap in r²SCAN+rVV10 is typically 20 to 30% too narrow, by our tests."], "caution": "The crystal's structure or ground state is in some doubt; see the notes after the results.", "structure": {"cell": {"a": 18.943, "b": 3.984, "c": 6.471, "beta": 93.37}, "sites": [["In", "4i", 0.1053, 0, 0.0679], ["Sb", "4i", 0.4043, 0, 0.4342], ["S", "4i", 0.0165, 0, 0.7559], ["S", "4i", 0.1734, 0, 0.4185], ["S", "4i", 0.3317, 0, 0.0951]], "relaxed_in": "r²SCAN+rVV10", "starting_structure": "a calculated one from the Alexandria database"}, "values": {"sites": {"In": {"Vzz_1e21_V_per_m2": -10.5, "asymmetry": 0.34, "isotope": "115In", "quadrupole_coupling_size_MHz": 197, "highest_NQR_line_MHz": 32.5}, "Sb": {"Vzz_1e21_V_per_m2": -11.9, "asymmetry": 0.06, "Vzz_axis": "at 15° to its shortest bond (to S)", "isotope": "121Sb", "quadrupole_coupling_size_MHz": 157, "highest_NQR_line_MHz": 47.0}, "S1": {"Vzz_1e21_V_per_m2": 4.54, "asymmetry": 0.39, "isotope": "33S", "quadrupole_coupling_size_MHz": 7.63, "highest_NQR_line_MHz": 3.91}, "S2": {"Vzz_1e21_V_per_m2": -5.08, "asymmetry": 0.21, "isotope": "33S", "quadrupole_coupling_size_MHz": 8.52, "highest_NQR_line_MHz": 4.29}, "S3": {"Vzz_1e21_V_per_m2": 9.14, "asymmetry": 0.49, "isotope": "33S", "quadrupole_coupling_size_MHz": 15.3, "highest_NQR_line_MHz": 7.98}}}, "ground_state": {"method": "r²SCAN+rVV10", "program": "dft", "energy_above_hull_meV_per_atom": 99, "magnetic_order": "none"}, "notes_on_the_results": {"notes": ["By Löwdin's projections, Sb's p orbital along the axis of Vzz holds 0.82 electrons, and the two across it 0.75 each on average. These counts move charge from anions to cations, so they compare only between sites with like neighbours, and to about 0.03 electron. In our tests an imbalance of under 0.2 electron followed the gradient poorly.", "The remaining notes are on the crystal's structure and ground state.", "The crystal lies 99 meV per atom above another structure of this formula, one from the Materials Project in space group Pnma."]}, "run_times": {"this_property": ["r²SCAN+rVV10 single point with electric field gradients (10 atoms, 160 k-points): 7 s on 16 vCPUs (AMD EPYC).", "r²SCAN+rVV10 single point (10 atoms, 160 k-points): 9 s on 16 vCPUs (AMD EPYC).", "Together these used 4.3 vCPU-minutes."]}}